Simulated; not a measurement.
{"formula": "Y2MoO5", "space_group": "Pnma", "property": "electric field gradients and quadrupole couplings", "method": {"name": "r²SCAN+U (U = 2.7 eV on Mo)", "program": "dft", "known_error": "In our tests on 74 crystals, none a known magnet or with a U, 83 quadrupole couplings lay typically 10% from the measured ones, but small ones can be far off, and in four salts with nearly degenerate d orbitals Fe's Mössbauer splittings were mostly 1.6 to 3 times too large."}, "notes": ["The gradients are for atoms at rest. Vzz is the tensor's principal value of largest size. A coupling is the size of eQVzz/h, for the isotope's tabulated quadrupole moment Q (Stone, IAEA, INDC(NDS)-0833, 2021). A site's number counts its element's sites in the structure's order.", "The gradients are those of the magnetic state, whose order, uneven filling of the orbitals or slight distortion can give a site a gradient or an asymmetry that the structure's symmetry forbids. Where it makes a site's atoms differ, the largest is given. An NQR line leaves out the hyperfine field of that order, which would split it.", "The remaining notes are on the crystal's structure and ground state.", "The gap in r²SCAN+U may be too narrow, but a U on Mo or W can also open a gap in a crystal that is really a metal.", "r²SCAN+U can choose the wrong magnetic order, or give one to a crystal that really has none."], "caution": "Some of these results are doubtful; see the notes after them.", "values": {"sites": {"Y": {"Vzz_1e21_V_per_m2": 6.73, "asymmetry": 0.4}, "Mo": {"Vzz_1e21_V_per_m2": 10.2, "asymmetry": 0.16, "isotope": "95Mo", "quadrupole_coupling_size_MHz": 5.44, "highest_NQR_line_MHz": 1.62}, "O1": {"Vzz_1e21_V_per_m2": 3.64, "asymmetry": 0.1, "Vzz_axis": "towards a neighbouring Mo", "isotope": "17O", "quadrupole_coupling_size_MHz": 2.25, "highest_NQR_line_MHz": 0.674}, "O2": {"Vzz_1e21_V_per_m2": 1.79, "asymmetry": 0.0, "Vzz_axis": "at 15° to its shortest bond (to Mo)", "isotope": "17O", "quadrupole_coupling_size_MHz": 1.11, "highest_NQR_line_MHz": 0.332}, "O3": {"Vzz_1e21_V_per_m2": -2.37, "asymmetry": 0.81, "Vzz_axis": "at 87° to its shortest bond (to Mo)", "isotope": "17O", "quadrupole_coupling_size_MHz": 1.46, "highest_NQR_line_MHz": 0.4}, "O4": {"Vzz_1e21_V_per_m2": -3.26, "asymmetry": 0.56, "Vzz_axis": "at 83° to its shortest bond (to Mo)", "isotope": "17O", "quadrupole_coupling_size_MHz": 2.02, "highest_NQR_line_MHz": 0.575}}}, "structure": {"cell": {"a": 9.566, "b": 6.512, "c": 5.84}, "sites": [["Y", "8d", 0.1735, 0.001, 0.0286], ["Mo", "4c", 0.4994, 0.25, 0.9444], ["O", "4c", 0.0037, 0.25, 0.9309], ["O", "4c", 0.1832, 0.25, 0.3392], ["O", "4c", 0.2918, 0.25, 0.8188], ["O", "8d", 0.0901, 0.5306, 0.6562]], "relaxed_in": "r²SCAN+U (U = 2.7 eV on Mo)", "starting_structure": "a calculated one from the Alexandria database"}, "ground_state": {"method": "r²SCAN+U", "program": "dft", "energy_above_hull_meV_per_atom": 33, "magnetic_order": "ferromagnetic", "kind_of_order_is_decided_in_this_method": false}, "notes_on_the_results": {"notes": ["By Löwdin's projections, O1's p orbital along the axis of Vzz holds 1.61 electrons, and the two across it 1.69 each on average; O3's p orbital along the axis of Vzz holds 1.70 electrons, and the two across it 1.65 each on average; O4's p orbital along the axis of Vzz holds 1.72 electrons, and the two across it 1.64 each on average. These counts move charge from anions to cations, so they compare only between sites with like neighbours, and to about 0.03 electron. In our tests an imbalance of under 0.2 electron followed the gradient poorly.", "Where the asymmetry is near 1, Vzz's sign and axis say little.", "The remaining notes are on the crystal's structure and ground state.", "The magnetic order is undecided, since the lowest states are too close to rank with confidence.", "The gap depends on the order: in r²SCAN+U and on the same k-points, another state, with opposed spins and no net moment, has a gap that is 0.46 eV wider.", "The electrons with a U may settle in several states, and this is the lowest that a search found in this cell.", "A U works against bonds between atoms of Mo or W, and favours moments in their place: in our tests with r²SCAN, it removed the pairs of MoO₂'s measured structure, and took the real La₂Mo₂O₇ from 9 to 67 meV per atom above the hull. Here such atoms have moments and lie near enough to bond, so those moments, the structure and any gap may be false, and the crystal may seem more stable than it is."]}, "run_times": {"this_property": ["r²SCAN+U single point with electric field gradients (32 atoms, 120 k-points, spin-polarised): 40 s on 16 vCPUs (AMD EPYC).", "r²SCAN+U single point (32 atoms, 120 k-points, spin-polarised): 45 s on 16 vCPUs (AMD EPYC).", "Together these used 23 vCPU-minutes."]}}